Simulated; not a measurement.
{"formula": "Co3RuAl4", "space_group": "P4/mmm", "property": "altermagnetism and spin splitting", "method": {"name": "r²SCAN", "program": "dft", "known_error": "Its classing of a given order agreed with a second analysis for all 137 antiferromagnets in our tests, so it is as sure as the calculated order and structure."}, "notes": ["The remaining notes are on the crystal's structure and ground state.", "r²SCAN puts the magnetic metals Cr, Fe and Co too low in energy beside many of their compounds, so one that has been made can seem unstable, most of all where that element is among its competing phases.", "r²SCAN can give a metal moments that are too large, or that the real one lacks, and can choose the wrong order."], "caution": "The crystal's structure or ground state is in some doubt; see the notes after the results.", "values": {"is_altermagnet": false, "largest_spin_moment_within_a_sphere_μB": 0.67}, "structure": {"cell": {"a": 2.887, "c": 11.433}, "sites": [["Co", "1a", 0, 0, 0], ["Co", "2g", 0, 0, 0.2428], ["Ru", "1b", 0, 0, 0.5], ["Al", "2h", 0.5, 0.5, 0.1227], ["Al", "2h", 0.5, 0.5, 0.3679]], "relaxed_in": "r²SCAN", "starting_structure": "a calculated one from the Alexandria database"}, "ground_state": {"method": "r²SCAN", "program": "dft", "energy_above_hull_meV_per_atom": 16, "magnetic_order": "antiferromagnetic"}, "notes_on_the_results": {"notes": ["In the calculated order, spins are opposed in all of the Co1–Co2 pairs at 2.78 Å and in half of the Co1–Co1 pairs at 2.89 Å. An element's sites are numbered as they come in the structure. The real crystal's pattern can be another.", "It isn't an altermagnet, since a translation takes one spin's atoms to the other's, which makes the two spins' bands the same at every k-point. None of the orders that were searched is one.", "The remaining notes are on the crystal's structure and ground state.", "In its magnetic order, a distortion strains the crystal by up to 0.9%, which is averaged out in the structure that is given."]}}